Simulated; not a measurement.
{"formula": "ZrIrB4", "space_group": "Pbam", "property": "Bader charges", "method": {"name": "r²SCAN, with Bader's analysis of the density", "program": "our DFT code", "known_error": "In our tests on over 100 crystals, our DFT code's and VASP's mean charges of an element differed by 0.01 e in the median, and by about 0.3 e at most, in perchlorates, where our DFT code's match a calculation with all the electrons."}, "notes": ["Sites are numbered by element in the order of the structure's list, and are given only where an element's atoms differ by 0.05 e or more.", "A Bader charge is not an oxidation state: in a salt it's usually smaller, and in an alloy it also counts how the atoms share the space.", "Our own script averages the atoms' charges, and gives any maximum of the density on a bond between two like atoms of a non-metal or metalloid to those atoms.", "Electrons between the atoms, as in an electride, count as an atom's unless the density has a maximum there.", "The values leave out spin–orbit coupling."], "values": {"mean_charges_e": {"Zr": 1.9, "Ir": -0.43, "B": -0.37}, "charges_of_unlike_sites_e": {"B1": -0.33, "B2": -0.45, "B3": -0.35, "B4": -0.33}, "mean_basin_volumes_Å3": {"Zr": 11.8, "Ir": 15.2, "B": 7.8}}, "structure": {"cell": {"a": 5.902, "b": 11.449, "c": 3.437}, "sites": [["Zr", "4g", 0.1287, 0.1476, 0], ["Ir", "4g", 0.1415, 0.4016, 0], ["B", "4h", 0.0303, 0.6932, 0.5], ["B", "4h", 0.1171, 0.5473, 0.5], ["B", "4h", 0.1299, 0.968, 0.5], ["B", "4h", 0.1989, 0.8121, 0.5]], "relaxed_in": "r²SCAN", "starting_structure": "a calculated one from the Alexandria database"}, "ground_state": {"method": "r²SCAN", "program": "our DFT code", "energy_above_hull_meV_per_atom": 68, "magnetic_order": "none"}, "run_times": {"this_property": ["Our DFT code, r²SCAN single point with Bader charges (24 atoms, 360 k-points): 15 s on 16 vCPUs (AMD EPYC)."]}}